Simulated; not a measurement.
{"material": "LaLuO₃/SrSnO₃ on PbSnO₃(001)", "family": "junctions of perovskite oxides", "design": {"substrate": "PbSnO3", "face": "001", "first": "LaLuO3", "second": "SrSnO3"}, "junction": "LaLuO₃/SrSnO₃ on PbSnO₃(001)", "structure": "perovskite", "substrate": "PbSnO₃", "face": "(001)", "method": {"program": "dft", "version": "0.2.0 for most permittivities and relaxations of superlattices", "settings": "PAW at 520 eV. Each layer is relaxed in r²SCAN as a strained bulk crystal. Its band edges are those of a dielectric-dependent hybrid, which is PBE0 with its share of exact exchange set once to the inverse of the layer's electronic permittivity in r²SCAN. r²SCAN adds the shifts from a finer k-mesh and from spin–orbit coupling. The potentials at the atoms of an r²SCAN superlattice line up the two layers, whose middles are held while the interfaces relax, and the barriers are the mean of its two interfaces'."}, "check_against_measurements": {"summary": "The barrier for holes was compared with five measured junctions (Schafranek et al., 2011; Treske et al., 2015; Baniecki et al., 2017; Kim et al., 2019; Hoffmann et al., 2026), which are too few for a verdict. Two of the five are photoemission values that their authors think 0.3 and 0.4 eV too small, and two more junctions were left out since laboratories disagree. Its mean error was 0.58 eV in a value, more than the measured values' mean size of 0.34 eV, and 0.43 eV in a change between two junctions, which beats predicting no change (0.73 eV) only through one of the five. Two barriers calculated as 1.1 eV were measured as 0.16 and 0.30 eV, and one calculated as −0.54 eV as 0.15 eV. HSE06, which hadn't been chosen beforehand, did better on the same five, with 0.37 eV in a value and 0.16 eV in a change. The barrier for electrons did worse than predicting no change, with a mean error of 1.2 eV on six junctions, whose values were derived from valence offsets and gaps, or from tunnelling fits that their authors call underestimates (Kim et al., 2017 and 2019; Cho et al., 2021). Alloys and the gaps are unchecked.", "properties": {"barrier for holes": {"bar": "missed, with too few cases, an error in a change of 0.43 eV, against a bar of 0.35 and 0.73 for predicting no change, and an error in a value of 0.58 eV, against a bar of 0.17", "least_change_taken_as_resolved": "0.75 eV"}}, "failed": {"barrier for electrons": "an error in a change of 0.83 eV, against a bar of 0.13 and 0.27 for predicting no change"}}, "warnings": "An alloy is one small ordered cell, the interfaces are undoped, and the atoms don't vibrate. Whether a layer could be grown, or would relax its strain, separate or take another structure, is untested. Each bulk layer keeps a centre of inversion, so a ferroelectric is calculated unpolarised. The superlattice's free planes can polarise. In five junctions with a titanate, barring their moves in the plane changed the r²SCAN line-up by up to 0.05 eV. Relaxed in the DFT code's r²SCAN, eleven alloys' lattice constants lay from 0.1% below to 0.8% above the interpolated ones, so an alloy's strains can be out by that much. Two B cations in equal amounts are in rock-salt order, whose gap may be far from a random alloy's. The layers share an AO plane at one interface and a BO₂ plane at the other, and the barriers are the mean of the two. Those planes leave no charge even where the cations' valences differ, so any electron gas is left out.", "definitions": "The barrier for electrons is the second layer's conduction edge less the first's, and that for holes is the first's valence edge less the second's. Of the four methods, the last is the result, and the only one that the check against measurements speaks of. The substrate only sets the lattice in the plane. Strain is positive under tension, against a lattice that in an alloy is interpolated linearly between calculated ones.", "barriers_from_the_first_layer_into_the_second_eV": {"r²SCAN": {"electrons": -2.923, "holes": 0.884}, "HSE06": {"electrons": -3.478, "holes": 0.641}, "dielectric-dependent hybrid": {"electrons": -3.416, "holes": 0.799}, "that hybrid with spin–orbit coupling": {"electrons": -3.416, "holes": 1.016}}, "calculated_alignment": "staggered (type II)", "layers": [{"material": "LaLuO₃", "is_an_ordered_model_of_an_alloy": false, "strains_along_the_cell_vectors_in_the_plane_percent": [-2.64, -2.64], "principal_strains_in_the_plane_percent": [-2.64, -2.64], "strain_along_the_growth_percent": 2.65, "mean_bonds_A": {"Lu–O": 2.191}, "warning": "The spin–orbit shift of a valence edge with Lu 4f in it is r²SCAN's, and is too large. In LaLuO₃ the DFT code gives 0.21 eV in r²SCAN, and 0.04 eV in the hybrid itself.", "mean_B_O_B_angles_degrees": {"in the plane": 141.4, "across the plane": 143.7}, "electronic_permittivity_r2scan": 4.39, "share_of_exact_exchange": 0.228, "orbitals_of_the_edges_r2scan": {"valence": {"O 2p": 0.646, "Lu 5p": 0.007, "Lu 4f": 0.309, "La 5d": 0.025, "La 4f": 0.007}, "conduction": {"O 2p": 0.02, "Lu 5d": 0.317, "La 5d": 0.13, "La 4f": 0.532}}, "gap_eV": {"r²SCAN": 4.585, "HSE06": 6.287, "dielectric-dependent hybrid": 6.79, "that hybrid with spin–orbit coupling": 6.577}, "structure_before_relaxing_A": {"symbols": ["O", "O", "O", "O", "O", "O", "O", "O", "O", "O", "O", "O", "Lu", "Lu", "Lu", "Lu", "La", "La", "La", "La"], "cell": [[5.759, 0.0, 0.0], [0.0, 5.759, 0.0], [0.0, 0.0, 8.500227]], "positions": [[1.295775, 1.583725, -0.212508], [4.175275, 1.295775, 0.212508], [1.583725, 4.463225, -0.212508], [4.463225, 4.175275, 0.212508], [0.287947, 0.0, 2.125057], [2.591553, 2.8795, 2.125057], [1.295775, 1.583725, 4.462621], [4.175275, 1.295775, 4.037606], [1.583725, 4.463225, 4.462621], [4.463225, 4.175275, 4.037606], [-0.287947, 0.0, 6.375171], [3.167447, 2.8795, 6.375171], [0.0, 0.0, 0.0], [2.8795, 2.8795, 0.0], [0.0, 0.0, 4.250114], [2.8795, 2.8795, 4.250114], [2.8795, 0.0, 2.125057], [0.0, 2.8795, 2.125057], [2.8795, 0.0, 6.375171], [0.0, 2.8795, 6.375171]]}, "structure_after_relaxing_A": {"symbols": ["O", "O", "O", "O", "O", "O", "O", "O", "O", "O", "O", "O", "Lu", "Lu", "Lu", "Lu", "La", "La", "La", "La"], "cell": [[5.759, 0.0, 0.0], [0.0, 5.759, 0.0], [0.0, 0.0, 8.586261]], "positions": [[1.132453, 1.747772, 8.021705], [4.011953, 1.131728, 0.564555], [1.747047, 4.627272, 8.021705], [4.626547, 4.011228, 0.564555], [0.660468, 0.241842, 2.146565], [2.219032, 3.121342, 2.146565], [1.132453, 1.747772, 4.857686], [4.011953, 1.131728, 3.728575], [1.747047, 4.627272, 4.857686], [4.626547, 4.011228, 3.728575], [5.098532, -0.241842, 6.439696], [3.539968, 2.637658, 6.439696], [0.0, 0.0, -0.0], [2.8795, 2.8795, -0.0], [0.0, 0.0, 4.29313], [2.8795, 2.8795, 4.29313], [2.970433, -0.25636, 2.146565], [-0.090933, 2.62314, 2.146565], [2.788567, 0.25636, 6.439696], [0.090933, 3.13586, 6.439696]]}}, {"material": "SrSnO₃", "is_an_ordered_model_of_an_alloy": false, "strains_along_the_cell_vectors_in_the_plane_percent": [0.63, 0.63], "principal_strains_in_the_plane_percent": [0.63, 0.63], "strain_along_the_growth_percent": -0.54, "mean_bonds_A": {"Sn–O": 2.065}, "mean_B_O_B_angles_degrees": {"in the plane": 158.8, "across the plane": 157.2}, "electronic_permittivity_r2scan": 4.0, "share_of_exact_exchange": 0.25, "orbitals_of_the_edges_r2scan": {"valence": {"O 2p": 0.992, "Sr 4p": 0.006}, "conduction": {"O 2s": 0.233, "O 2p": 0.215, "Sn 5s": 0.454, "Sr 4s": 0.007, "Sr 5s": 0.091}}, "gap_eV": {"r²SCAN": 2.546, "HSE06": 3.45, "dielectric-dependent hybrid": 4.173, "that hybrid with spin–orbit coupling": 4.177}, "structure_before_relaxing_A": {"symbols": ["O", "O", "O", "O", "O", "O", "O", "O", "O", "O", "O", "O", "Sn", "Sn", "Sn", "Sn", "Sr", "Sr", "Sr", "Sr"], "cell": [[5.759, 0.0, 0.0], [0.0, 5.759, 0.0], [0.0, 0.0, 8.063604]], "positions": [[1.295775, 1.583725, -0.201579], [4.175275, 1.295775, 0.201579], [1.583725, 4.463225, -0.201579], [4.463225, 4.175275, 0.201579], [0.287966, 0.0, 2.015901], [2.591534, 2.8795, 2.015901], [1.295775, 1.583725, 4.233381], [4.175275, 1.295775, 3.830223], [1.583725, 4.463225, 4.233381], [4.463225, 4.175275, 3.830223], [-0.287966, 0.0, 6.047703], [3.167466, 2.8795, 6.047703], [0.0, 0.0, 0.0], [2.8795, 2.8795, 0.0], [0.0, 0.0, 4.031802], [2.8795, 2.8795, 4.031802], [2.8795, 0.0, 2.015901], [0.0, 2.8795, 2.015901], [2.8795, 0.0, 6.047703], [0.0, 2.8795, 6.047703]]}, "structure_after_relaxing_A": {"symbols": ["O", "O", "O", "O", "O", "O", "O", "O", "O", "O", "O", "O", "Sn", "Sn", "Sn", "Sn", "Sr", "Sr", "Sr", "Sr"], "cell": [[5.759, 0.0, 0.0], [0.0, 5.759, 0.0], [0.0, 0.0, 8.050695]], "positions": [[1.264978, 1.612577, 7.760455], [4.144478, 1.266923, 0.290241], [1.614522, 4.492077, 7.760455], [4.494022, 4.146423, 0.290241], [0.39745, 0.081647, 2.012674], [2.48205, 2.961147, 2.012674], [1.264978, 1.612577, 4.315588], [4.144478, 1.266923, 3.735107], [1.614522, 4.492077, 4.315588], [4.494022, 4.146423, 3.735107], [5.36155, -0.081647, 6.038022], [3.27695, 2.797853, 6.038022], [0.0, -0.0, 0.0], [2.8795, 2.8795, 0.0], [0.0, -0.0, 4.025348], [2.8795, 2.8795, 4.025348], [2.910814, -0.150139, 2.012674], [-0.031314, 2.729361, 2.012674], [2.848186, 0.150139, 6.038022], [0.031314, 3.029639, 6.038022]]}}], "superlattice": {"thicknesses_A": {"LaLuO₃": 23.6, "SrSnO₃": 26.2}, "atoms_held": [1, 3, 6, 8, 11, 14, 17, 20, 23, 26, 29, 31, 34, 36, 39, 42, 45, 48, 51, 53, 56, 59, 63, 66, 70, 73, 76, 79, 82, 85, 89, 92, 95, 98, 102, 105, 108, 111, 115, 118], "structure_before_relaxing_A": {"symbols": ["O", "O", "O", "O", "O", "O", "O", "O", "O", "O", "O", "O", "O", "O", "O", "O", "O", "O", "O", "O", "O", "O", "O", "O", "O", "O", "O", "O", "O", "O", "O", "O", "O", "Lu", "Lu", "Lu", "Lu", "Lu", "Lu", "Lu", "Lu", "Lu", "Lu", "Lu", "La", "La", "La", "La", "La", "La", "La", "La", "La", "La", "La", "O", "O", "O", "O", "O", "O", "O", "O", "O", "O", "O", "O", "O", "O", "O", "O", "O", "O", "O", "O", "O", "O", "O", "O", "O", "O", "O", "O", "O", "O", "O", "O", "O", "O", "O", "O", "O", "O", "O", "Sn", "Sn", "Sn", "Sn", "Sn", "Sn", "Sn", "Sn", "Sn", "Sn", "Sn", "Sn", "Sn", "Sr", "Sr", "Sr", "Sr", "Sr", "Sr", "Sr", "Sr", "Sr", "Sr", "Sr", "Sr", "Sr"], "cell": [[5.759, 0.0, 0.0], [0.0, 5.759, 0.0], [0.0, 0.0, 49.776976]], "positions": [[1.132453, 1.747772, 49.212421], [1.132453, 1.747772, 8.021705], [1.132453, 1.747772, 16.607966], [4.011953, 1.131728, 9.150816], [4.011953, 1.131728, 17.737077], [1.747047, 4.627272, 49.212421], [1.747047, 4.627272, 8.021705], [1.747047, 4.627272, 16.607966], [4.626547, 4.011228, 9.150816], [4.626547, 4.011228, 17.737077], [0.660468, 0.241842, 2.146565], [0.660468, 0.241842, 10.732826], [0.660468, 0.241842, 19.319087], [2.219032, 3.121342, 2.146565], [2.219032, 3.121342, 10.732826], [2.219032, 3.121342, 19.319087], [1.132453, 1.747772, 4.857686], [1.132453, 1.747772, 13.443947], [1.132453, 1.747772, 22.030208], [4.011953, 1.131728, 3.728575], [4.011953, 1.131728, 12.314836], [4.011953, 1.131728, 20.901097], [1.747047, 4.627272, 4.857686], [1.747047, 4.627272, 13.443947], [1.747047, 4.627272, 22.030208], [4.626547, 4.011228, 3.728575], [4.626547, 4.011228, 12.314836], [4.626547, 4.011228, 20.901097], [5.098532, 5.517158, 6.439696], [5.098532, 5.517158, 15.025957], [3.539968, 2.637658, 6.439696], [3.539968, 2.637658, 15.025957], [3.539968, 2.637658, 23.612218], [0.0, 0.0, 0.0], [0.0, 0.0, 8.586261], [0.0, 0.0, 17.172522], [2.8795, 2.8795, 8.586261], [2.8795, 2.8795, 17.172522], [0.0, 0.0, 4.29313], [0.0, 0.0, 12.879391], [0.0, 0.0, 21.465652], [2.8795, 2.8795, 4.29313], [2.8795, 2.8795, 12.879391], [2.8795, 2.8795, 21.465652], [2.970433, 5.50264, 2.146565], [2.970433, 5.50264, 10.732826], [2.970433, 5.50264, 19.319087], [5.668067, 2.62314, 2.146565], [5.668067, 2.62314, 10.732826], [5.668067, 2.62314, 19.319087], [2.788567, 0.25636, 6.439696], [2.788567, 0.25636, 15.025957], [0.090933, 3.13586, 6.439696], [0.090933, 3.13586, 15.025957], [0.090933, 3.13586, 23.612218], [1.264978, 1.612577, 25.334651], [1.264978, 1.612577, 33.385346], [1.264978, 1.612577, 41.436041], [4.144478, 1.266923, 25.915132], [4.144478, 1.266923, 33.965827], [4.144478, 1.266923, 42.016522], [4.144478, 1.266923, 0.290241], [1.614522, 4.492077, 25.334651], [1.614522, 4.492077, 33.385346], [1.614522, 4.492077, 41.436041], [4.494022, 4.146423, 25.915132], [4.494022, 4.146423, 33.965827], [4.494022, 4.146423, 42.016522], [4.494022, 4.146423, 0.290241], [0.39745, 0.081647, 27.637565], [0.39745, 0.081647, 35.68826], [0.39745, 0.081647, 43.738955], [2.48205, 2.961147, 27.637565], [2.48205, 2.961147, 35.68826], [2.48205, 2.961147, 43.738955], [1.264978, 1.612577, 29.940479], [1.264978, 1.612577, 37.991174], [1.264978, 1.612577, 46.041869], [4.144478, 1.266923, 29.359998], [4.144478, 1.266923, 37.410693], [4.144478, 1.266923, 45.461388], [1.614522, 4.492077, 29.940479], [1.614522, 4.492077, 37.991174], [1.614522, 4.492077, 46.041869], [4.494022, 4.146423, 29.359998], [4.494022, 4.146423, 37.410693], [4.494022, 4.146423, 45.461388], [5.36155, 5.677353, 23.612218], [5.36155, 5.677353, 31.662913], [5.36155, 5.677353, 39.713608], [5.36155, 5.677353, 47.764303], [3.27695, 2.797853, 31.662913], [3.27695, 2.797853, 39.713608], [3.27695, 2.797853, 47.764303], [0.0, 0.0, 25.624891], [0.0, 0.0, 33.675586], [0.0, 0.0, 41.726281], [2.8795, 2.8795, 25.624891], [2.8795, 2.8795, 33.675586], [2.8795, 2.8795, 41.726281], [2.8795, 2.8795, -0.0], [0.0, 0.0, 29.650239], [0.0, 0.0, 37.700934], [0.0, 0.0, 45.751629], [2.8795, 2.8795, 29.650239], [2.8795, 2.8795, 37.700934], [2.8795, 2.8795, 45.751629], [2.910814, 5.608861, 27.637565], [2.910814, 5.608861, 35.68826], [2.910814, 5.608861, 43.738955], [5.727686, 2.729361, 27.637565], [5.727686, 2.729361, 35.68826], [5.727686, 2.729361, 43.738955], [2.848186, 0.150139, 23.612218], [2.848186, 0.150139, 31.662913], [2.848186, 0.150139, 39.713608], [2.848186, 0.150139, 47.764303], [0.031314, 3.029639, 31.662913], [0.031314, 3.029639, 39.713608], [0.031314, 3.029639, 47.764303]]}, "structure_after_relaxing_A": {"symbols": ["O", "O", "O", "O", "O", "O", "O", "O", "O", "O", "O", "O", "O", "O", "O", "O", "O", "O", "O", "O", "O", "O", "O", "O", "O", "O", "O", "O", "O", "O", "O", "O", "O", "Lu", "Lu", "Lu", "Lu", "Lu", "Lu", "Lu", "Lu", "Lu", "Lu", "Lu", "La", "La", "La", "La", "La", "La", "La", "La", "La", "La", "La", "O", "O", "O", "O", "O", "O", "O", "O", "O", "O", "O", "O", "O", "O", "O", "O", "O", "O", "O", "O", "O", "O", "O", "O", "O", "O", "O", "O", "O", "O", "O", "O", "O", "O", "O", "O", "O", "O", "O", "Sn", "Sn", "Sn", "Sn", "Sn", "Sn", "Sn", "Sn", "Sn", "Sn", "Sn", "Sn", "Sn", "Sr", "Sr", "Sr", "Sr", "Sr", "Sr", "Sr", "Sr", "Sr", "Sr", "Sr", "Sr", "Sr"], "cell": [[5.759, 0.0, 0.0], [0.0, 5.759, 0.0], [0.0, 0.0, 49.776976]], "positions": [[1.171064, 1.822768, 49.550918], [1.132453, 1.747772, 8.021705], [1.138993, 1.740653, 16.595854], [4.011953, 1.131728, 9.150816], [4.011347, 1.138083, 17.751172], [1.821402, 4.629196, 49.56583], [1.747047, 4.627272, 8.021705], [1.737174, 4.623061, 16.599989], [4.626547, 4.011228, 9.150816], [4.616575, 4.022079, 17.767886], [0.602632, 0.232619, 2.193635], [0.660468, 0.241842, 10.732826], [0.648905, 0.245848, 19.317893], [2.289839, 3.081133, 2.142259], [2.219032, 3.121342, 10.732826], [2.214433, 3.119528, 19.310542], [1.133215, 1.758241, 4.852155], [1.132453, 1.747772, 13.443947], [1.014265, 1.835218, 21.923635], [3.99729, 1.129331, 3.720003], [4.011953, 1.131728, 12.314836], [3.974591, 1.118618, 20.929833], [1.752727, 4.638703, 4.832072], [1.747047, 4.627272, 13.443947], [1.687568, 4.591871, 21.983515], [4.647269, 3.999814, 3.734398], [4.626547, 4.011228, 12.314836], [4.605538, 4.006283, 20.983931], [5.090414, 5.51681, 6.448138], [5.098532, 5.517158, 15.025957], [3.543753, 2.637184, 6.439555], [3.539968, 2.637658, 15.025957], [3.412822, 2.758744, 23.635638], [0.034672, 0.010606, 0.037231], [0.0, 0.0, 8.586261], [-0.004829, 0.004499, 17.176243], [2.8795, 2.8795, 8.586261], [2.87701, 2.881908, 17.176599], [-0.023794, 0.008037, 4.310548], [0.0, 0.0, 12.879391], [0.015531, 0.008748, 21.446701], [2.90051, 2.88587, 4.306647], [2.8795, 2.8795, 12.879391], [2.828543, 2.873916, 21.449017], [2.918771, 5.536719, 2.121306], [2.970433, 5.50264, 10.732826], [2.963563, 5.50618, 19.333775], [5.683983, 2.63968, 2.129874], [5.668067, 2.62314, 10.732826], [5.65514, 2.632982, 19.361943], [2.779274, 0.258015, 6.438154], [2.788567, 0.25636, 15.025957], [0.095732, 3.137902, 6.439657], [0.090933, 3.13586, 15.025957], [0.071541, 3.136938, 23.541392], [1.227513, 1.658244, 25.259376], [1.264978, 1.612577, 33.385346], [1.267713, 1.60933, 41.430504], [4.130014, 1.263704, 25.993046], [4.144478, 1.266923, 33.965827], [4.14811, 1.265976, 42.012687], [4.020069, 1.271358, 0.524392], [1.595922, 4.476866, 25.277849], [1.614522, 4.492077, 33.385346], [1.614086, 4.489282, 41.430405], [4.503525, 4.14197, 25.97902], [4.494022, 4.146423, 33.965827], [4.496155, 4.146245, 42.011131], [4.505649, 4.053556, 0.539554], [0.427968, 0.097517, 27.625762], [0.39745, 0.081647, 35.68826], [0.408435, 0.081114, 43.737428], [2.461349, 2.966013, 27.629606], [2.48205, 2.961147, 35.68826], [2.47848, 2.962087, 43.738083], [1.270712, 1.608945, 29.944936], [1.264978, 1.612577, 37.991174], [1.286703, 1.610231, 46.046985], [4.152233, 1.270778, 29.360728], [4.144478, 1.266923, 37.410693], [4.155313, 1.280304, 45.438187], [1.614133, 4.489282, 29.93867], [1.614522, 4.492077, 37.991174], [1.629933, 4.489209, 46.048544], [4.491476, 4.153019, 29.356255], [4.494022, 4.146423, 37.410693], [4.498273, 4.142358, 45.429492], [5.283023, 5.604082, 23.643229], [5.363633, 5.676705, 31.659734], [5.36155, 5.677353, 39.713608], [5.355181, 5.659681, 47.72221], [3.278072, 2.800442, 31.659543], [3.27695, 2.797853, 39.713608], [3.320577, 2.778833, 47.800146], [-0.030168, 0.016572, 25.622049], [0.0, 0.0, 33.675586], [0.002854, -0.00162, 41.725587], [2.909242, 2.882306, 25.619351], [2.8795, 2.8795, 33.675586], [2.880007, 2.878328, 41.729539], [2.846137, 2.90389, 0.064943], [0.006056, 0.000575, 29.646257], [0.0, 0.0, 37.700934], [0.000168, 0.000584, 45.744804], [2.879395, 2.876895, 29.646015], [2.8795, 2.8795, 37.700934], [2.897517, 2.883951, 45.759087], [2.91823, 5.59367, 27.663891], [2.910814, 5.608861, 35.68826], [2.916298, 5.606539, 43.735927], [5.729223, 2.726182, 27.656193], [5.727686, 2.729361, 35.68826], [5.732718, 2.726038, 43.727563], [2.820952, 0.198399, 23.589207], [2.850602, 0.148842, 31.668366], [2.848186, 0.150139, 39.713608], [2.860887, 0.183177, 47.728955], [0.03176, 3.029772, 31.6678], [0.031314, 3.029639, 39.713608], [0.048947, 3.050565, 47.712999]]}}, "run_times": ["r²SCAN relaxation of a strained layer in the DFT code, 4 runs (20 atoms): 28 to 64 s each on 16 vCPUs (AMD EPYC).", "r²SCAN bands and permittivity of a strained layer in the DFT code, 2 runs (20 atoms): 56 to 128 s each on 16 vCPUs (AMD EPYC).", "r²SCAN, HSE06, dielectric-dependent hybrid and spin–orbit levels of a strained layer in the DFT code, 2 runs (20 atoms): 228 to 230 s each on 16 vCPUs (AMD EPYC).", "r²SCAN relaxation of the superlattice (120 atoms): 392 s on 16 vCPUs (Intel Xeon)."]}